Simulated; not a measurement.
{"film": "amorphous Ga–Zn oxide (Ga:Zn = 1:1)", "defect": "one added H", "method": "Plane-wave PAW DFT in VASP 6.6.1, with the potentials In_d, Ga_d_GW, Zn, O and H, at 450 eV, in a periodic amorphous cell of about 72 metal atoms, made self-consistent at the one k-point (¼, ¼, ¼). Each run begins with a rough one in PBEsol, which in a charged cell gives a BRMIX warning, as it starts from neutral atoms. Every run is a single point at a structure that r²SCAN relaxed in our DFT code, in a cell that a learned potential had quenched. A defect's structure is a minimum from a search about one site. It needn't be the lowest there, nor its charge the stable one. The cell has one defect for about 100 O, and a uniform background cancels any charge. Its O are matched to the perfect film's by the least movement, which also names any vacant site, and a distance from the defect is from the nearest of that site and its H. r²SCAN and LAK are meta-GGAs, and HSE06 is a screened hybrid. A shift is a core electron's binding energy, as XPS sees it, less its element's mean in the perfect cell. An initial-state shift has no hole, and is that of the depth of r²SCAN's 1s level, for the metals too. A shift with the hole comes from the cost in total energy of taking an electron from one atom's O 1s, In 3d, Ga 2p or Zn 2p shell and out of the cell, while the valence electrons relax, without spin, and the atoms and the other core electrons are held. That cost less the 1s level's depth is set against its mean over eight O, or two atoms of that metal, drawn at random from the perfect cell, and the difference is added to the initial-state shift. A defect's cell is aligned with the perfect one on the levels of the half of the atoms that lie furthest from the defect. The atoms described are any hydroxyl's O, the nearest metal to any H on metal and, where electrons are trapped, the nearby metal or pair of metals whose spheres gain most s electrons in r²SCAN. Beside an H, those must also match the metals that hold the electrons in our DFT code. If that leaves no O or no metal, the most changed one is added, which is that within 4 Å whose 1s level the defect moves most, up or down. In, Ga and Zn count as bonded to O within 2.65, 2.35 and 2.5 Å, and to H within 2.45, 2.2 and 2.25, and H to O within 1.3.", "film's_making": "The film is modelled by 8 cubic, periodic and stoichiometric cells of 162 atoms, with no surface and no hydrogen of their own. A learned potential cooled each from a melt, at 10 K/ps from 1,900 to 700 K, at no pressure. r²SCAN relaxed the cells to zero pressure, though a cube keeps a shear stress of about 1 GPa, and aged them: it put a vacancy (neutral, and +2) or a proton at each O, or a hydride beside each metal atom, relaxed, undid that and relaxed again, and kept any form that was over 0.04 eV lower with no O–O or metal–metal bond. A wider search can still find lower ones. A sputtered or ALD film isn't made so, and its structure may differ.", "known_errors": "An initial-state shift can have the wrong sign beside a defect: in our first 450 or so defects, r²SCAN's hole added 0.4 to 1.0 eV at a hydroxyl, and took 0.3 to 1.0 eV from a metal with trapped electrons, 0.2 ± 0.1 from a hydride's metal and 0.1 ± 0.2 from an O beside a vacancy. Beside a charged defect that was alone, with no free carriers, the shifts would be roughly 0.2 eV higher for each positive charge and lower for each negative one, which can be 100% of them, and that isn't added. The few drawn atoms leave the zero of the shifts with a hole unsure by about 0.04 eV, or 8% of a shift of 0.5 eV. In five defects' cells, a cutoff of 600 eV or four k-points moved r²SCAN's shifts by at most 0.01 eV, or 2% of their mean size. Between gases, such shifts were within about 5% of those of PySCF with all electrons, though each metal had only two or three gases. No larger cell was tried, and no second code has repeated a film.", "lab_check": "Against hydroxyls' measured O 1s shifts in eight crystalline hydroxides and oxyhydroxides, r²SCAN's were 14% (0.16 eV) off on average, mostly too small, which passes our bar of 25%. LAK's and HSE06's were 12% off. In amorphous InGaZnO₄, ZnGa₂O₄ and ZnAl₂O₄, seven separations of O 1s from a metal's line, less the same in that metal's own oxide, were 92% (0.23 eV) off in r²SCAN, which misses that bar, though the sources themselves scatter by 0.1 to 0.3 eV. The shifts of metal–metal bonds in GaSe and InSe had the right sign and were 33% too small, but are too few for a test. No shift at a vacancy or a hydride was checked.", "series": "XPS shifts: added H atoms in amorphous Ga–Zn oxide (Ga:Zn = 1:1)", "cell": {"name": "cell 2, site 98", "atoms_with_no_defect": "Ga36 Zn36 O90", "side_Å": 12.53, "film's_density_g/cm³": 5.17}, "charge": "+1", "hydrogen_is": "a hydroxyl", "atoms_within_4_Å_of_the_defect_or_described_below,_by_their_numbers_in_this_cell,_xyz_in_Å": "H 162: 0.00 0.00 0.00; O 98: -0.81 0.36 -0.41; O 89: 1.12 -0.76 1.48; Zn 60: 0.03 1.92 -1.45; O 113: 1.84 -0.80 -1.40; Zn 63: -0.57 -1.83 1.52; Zn 51: -1.88 1.08 1.18; Ga 6: -1.77 -1.39 -1.28; O 84: 1.69 2.03 -0.44; Ga 35: 2.63 0.47 -0.38; O 158: -0.86 -2.64 -0.19; O 92: -0.46 1.97 2.13; Zn 54: 0.61 0.57 2.82; O 73: -2.05 -0.69 2.11; O 75: -1.25 -0.62 -2.87; Zn 47: 0.72 -0.77 -3.01; O 85: -3.45 -0.80 -0.48; O 142: 1.14 1.36 -3.13; Ga 15: 2.62 -1.78 1.85; O 88: 3.70 0.44 1.14; O 147: -0.89 3.59 -1.35", "about_this_form": ["The film doesn't go back once this defect is undone, so its changes include a lasting rearrangement."], "atoms": [{"line": "O 1s of atom 98", "is": "a hydroxyl's O", "neighbours_(and_how_many_O_each_metal_has)": "Zn at 2.05 Å (4 O), Zn at 2.05 Å (4 O), Ga at 2.19 Å (5 O); H at 0.977 Å", "from_the_defect_Å": 0.98, "in_the_perfect_film": "Ga at 1.90 Å (4 O), Zn at 2.01 Å (4 O), Zn at 2.07 Å (4 O), Ga at 2.11 Å (5 O)", "moved_from_there_Å": 0.2, "initial-state_shift_in_r²SCAN_eV": 0.53, "of_which_the_change_from_the_perfect_film_eV": 0.66, "shift_with_the_hole_eV": {"r²SCAN": 1.05, "LAK": 1.18, "HSE06": 1.05}}, {"line": "Ga 2p of atom 35", "is": "the most changed metal within 4 Å", "neighbours": "O at 1.81, 1.83, 1.86 and 1.98 Å; nearest metal Zn at 2.98 Å", "from_the_defect_Å": 2.7, "in_the_perfect_film": "O at 1.80, 1.85, 1.86 and 1.90 Å; nearest metal Zn at 2.66 Å", "moved_from_there_Å": 1.51, "initial-state_shift_in_r²SCAN_eV": 0.17, "of_which_the_change_from_the_perfect_film_eV": 0.36, "shift_with_the_hole_eV": {"r²SCAN": 0.15, "LAK": 0.16, "HSE06": 0.15}}], "other_atoms_within_4_Å": {"columns": "the atom (and its neighbours), its distance from the defect in Å, its initial-state shift in r²SCAN, and the change in that from the perfect film, in eV", "rows": ["O 89 (GaZn2, was Ga2Zn2) 2.00 -0.02 -0.60", "Zn 60 (4 O) 2.40 0.12 -0.17", "O 113 (GaZn2) 2.44 -0.39 0.21", "Zn 63 (4 O) 2.45 -0.18 -0.15", "Zn 51 (4 O) 2.47 -0.40 0.14", "Ga 6 (5 O) 2.60 -0.23 0.11", "O 84 (Ga2Zn) 2.68 0.01 0.22", "O 158 (GaZn3, was GaZn2) 2.78 -0.16 0.22", "O 92 (GaZn2) 2.94 -0.44 0.04", "Zn 54 (4 O) 2.94 0.00 -0.04", "O 73 (Zn4) 3.02 -0.42 -0.11", "O 75 (GaZn2) 3.19 -0.44 -0.03", "Zn 47 (4 O) 3.19 -0.11 0.04", "O 85 (Ga2Zn2) 3.57 0.16 0.03", "O 142 (GaZn3) 3.60 0.36 0.09", "Ga 15 (4 O, was 5 O) 3.67 -0.16 0.24", "O 88 (Ga2Zn) 3.90 0.31 0.66", "O 147 (GaZn2) 3.94 -0.35 -0.06"]}, "initial-state_shifts_in_r²SCAN_of_the_cell's_89_O_other_than_a_hydroxyl's": {"mean_change_from_the_perfect_film_of_the_11_within_4_Å_eV": 0.06, "greatest_eV": {"here": 0.93, "at_the_same_sites_in_the_perfect_film": 0.87}, "number_over_+0.8_eV": {"here": 2, "at_the_same_sites_in_the_perfect_film": 2}}, "rough_addition_to_the_shifts_beside_the_defect_if_it_were_alone,_with_no_background_or_free_carriers,_as_a_point_charge_in_the_film's_calculated_static_permittivity_eV": 0.25, "mean_seconds_for_one_hole_on_16_vCPUs,_with_the_last_two_starting_from_r²SCAN's_orbitals": {"the start in PBEsol": 261, "r²SCAN": 292, "LAK": 312, "HSE06": 2694}, "run_times": ["r²SCAN ground state, with core levels and field gradients, in VASP, 2 runs (162 to 163 atoms): 400 to 513 s each on 16 vCPUs (Intel Xeon).", "single points with a core hole in r²SCAN, then LAK, then HSE06, in VASP, 2 runs (163 atoms): 2,770 to 4,352 s each on 16 vCPUs (AMD EPYC, Intel Xeon).", "LAK ground state, with core levels and field gradients, in VASP (163 atoms): 686 s on 16 vCPUs (AMD EPYC).", "HSE06 ground state, with core levels and field gradients, in VASP (163 atoms): 4,041 s on 16 vCPUs (AMD EPYC)."]}